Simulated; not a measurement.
{"formula": "Ga3O3(PO4)", "space_group": "R3m", "property": "point defect", "of": {"defect": "interstitial O"}, "method": {"name": "r²SCAN supercell at one k-point, searched from several starting structures in PBEsol, relaxed in VASP, given its energies by single points in our DFT code, corrected for its size, and set against HSE06's band edges", "program": "VASP 6.6.1 for the supercells' structures, with our DFT code for their energies, our DFT code for the band edges and the permittivity, and pydefect 0.10.1 for the correction", "known_error": "This sort of defect wasn't checked systematically, but donors' levels deeper than 0.1 eV were 0.4 eV from measured ones on average, and anion vacancies' 0.6 eV; formation energies were 0.5 eV off for Schottky and Frenkel pairs, nearly all in halides, and a like calculation of neutral oxygen vacancies was 0.8 eV off. All those tests but the oxygen vacancies' had VASP's energies for the supercells, and not our DFT code's. The cells weren't relaxed again in our DFT code, which would usually change the energies only slightly. A capture's relaxation and emission peak are more sensitive to that."}, "notes": ["Charges from +2 to −2 were calculated, in a supercell of 88 atoms whose images lie 10.2 Å apart. There, at one mean-value k-point, away from Γ, VASP relaxed 16 defect structures with PBEsol, and then, with r²SCAN, the best at each charge that the defect held. A relaxation stops, often at its first step in the second functional, once it is predicted to gain under 4 meV more in the first or 8 meV in the second, and that gain is counted. One that runs out of steps may have up to 50 meV left. The size correction (after Kumagai and Oba) uses a static permittivity of 7.6 to 9.4 by axis.", "The remaining notes are on the crystal's structure and ground state.", "The gap in r²SCAN is typically 20 to 30% too narrow, by our tests."], "caution": "Some of these results are doubtful; see the notes after them.", "values": {"host_band_gap_eV": 5.43, "stable_charges": [2, 1, 0, -1, -2], "transition_levels": [{"charges": "+2/+1", "above_valence_band_eV": 0.57, "below_conduction_band_eV": 4.86}, {"charges": "+1/0", "above_valence_band_eV": 1.9, "below_conduction_band_eV": 3.53}, {"charges": "0/-1", "above_valence_band_eV": 2.95, "below_conduction_band_eV": 2.48}, {"charges": "-1/-2", "above_valence_band_eV": 3.02, "below_conduction_band_eV": 2.41}], "formation_energy_with_fermi_level_at_valence_band_top_eV": {"+2": 1.58, "+1": 2.15, "0": 4.06, "-1": 7.01, "-2": 10.03}, "formation_energy_with_fermi_level_in_mid_gap_eV": 4.06, "growth_for_these_energies": {"favours_the_defect": "most", "chemical_potentials_from_elements_at_0_K_eV": {"O": -1.1}, "in_equilibrium_with": ["O₂ gas at 1000 K and 1 bar"]}, "opposite_growth": {"chemical_potentials_from_elements_at_0_K_eV": {"O": -3.21}, "in_equilibrium_with": ["solid Ga₂O₃ from the Materials Project", "solid GaP from the Materials Project"], "adds_to_formation_energy_eV": 2.11}, "unpaired_electrons": {"+2": 0, "+1": 1, "0": 0, "-1": 1, "-2": 0}, "capture_of_a_carrier": {"charge_before": -1, "captures": "hole", "zero_phonon_line_eV": 2.95, "relaxation_energy_eV": null, "mean_phonon_energy_meV": null, "huang_rhys_factor": null, "classical_barrier_to_nonradiative_capture_eV": null, "emission_peak_if_radiative_eV": null, "emission_width_at_300_K_eV": null}}, "structure": {"cell": {"a": 7.904, "c": 6.739}, "sites": [["Ga", "9b", 0.1299, 0.8701, 0], ["P", "3a", 0, 0, 0.5894], ["O", "3a", 0, 0, 0.8238], ["O", "9b", 0.207, 0.793, 0.772], ["O", "9b", 0.2265, 0.7735, 0.1965]], "relaxed_in": "r²SCAN", "starting_structure": "a measured one from the Crystallography Open Database"}, "ground_state": {"method": "r²SCAN", "program": "our DFT code", "energy_above_hull_meV_per_atom": 0, "magnetic_order": "none"}, "notes_on_the_results": {"notes": ["Aligned by the mean electrostatic potential, HSE06's valence-band top lies 0.85 eV below r²SCAN's, and its conduction-band bottom 0.39 eV above r²SCAN's, whose gap is 4.20 eV with the supercell's settings. Unless it is said below, a deep level stays put while those edges move, so its depth changes by that edge's shift.", "The formation energies and levels are from single points in our DFT code with r²SCAN, at the same k-point, on the structures that VASP relaxed: the perfect cell's and the defect's at charges of +2, +1, 0, −1 and −2. The elements' energies are our DFT code's too, as the chemical potentials are. The structures, the spins, the orbitals that decide which states count and the relaxation that follows a capture are VASP's. So are r²SCAN's own gap and band edges above, and the energy by which the perfect crystal traps a carrier, which therefore compares only roughly with the energies here.", "At a charge of −2, it has 1 P at 1.61 Å and 1 Ga at 1.91 Å, and one O atom has moved 0.7 Å away from it. At a charge of −1, with one unpaired electron and 90% of the atoms' spin on two O, it has 1 P at 1.66 Å, 1 Ga at 1.98 Å and 1 O at 2.01 Å. At a charge of 0, it has 1 O at 1.51 Å. At a charge of +1, with one unpaired electron and 61% of the atoms' spin on one O, it has 1 O at 1.36 Å. At a charge of +2, it has 2 O at 1.47 Å.", "From its element at 0 K, whatever else that would form, it costs 1.10 eV less.", "At a charge of −1 the defect can capture a hole from the valence-band top, which frees 2.95 eV. The energy that the atoms then give to phonons is uncertain, since before they move the captured carrier may lie partly in a band, so it isn't given, and nor is what follows from it. Any error in HSE06's gap passes into these energies. The hole is taken from its band's edge, though by this method it first traps itself in this crystal, by 0.89 eV, which would lower the zero-phonon line by as much.", "O₂ is taken as no richer than at 1000 K and 1 bar, and all else is at 0 K. With the Fermi level less than 0.42 eV below the conduction-band bottom its energy is below zero, so it would form until it had pushed the Fermi level back.", "The level (+2/+1) lies inside r²SCAN's own valence band, and would leave the gap if it moved with that edge to HSE06's. By this method, the last hole at a charge of +2 is bound hardly more deeply, if at all, than one that traps itself in the perfect crystal, which gains 0.89 eV with its self-interaction avoided. So it may belong or pass to the host, and that charge may not be stable. The charge −1 is stable by only 0.04 eV, which is within this method's error, so it may not be stable at all. Each charge's spin was chosen at a k-point that splits degenerate levels, and in PBEsol unless another came close there, so a higher one may be the true one. Only its likeliest places were calculated, so a lower one may have been missed. Only the nearest neighbours are listed, so longer bonds may be left out. HSE06 often makes so wide a gap too narrow, by a few tenths of an eV or, in the widest, by over 2 eV, so levels may lie further from one edge or both than is given, and one just inside the true gap may be missed. The edges' error also passes into the formation energies of charged states, and of those with a shallow or localised carrier."]}, "run_times": {"this_property": ["Our DFT code, r²SCAN single point, 7 runs: from 9 s (11 atoms, 100 k-points) to 41 s (89 atoms, 1 k-point, spin-polarised, charged cell) on 4 vCPUs, summing to 3.2 min.", "Our DFT code, HSE06 single point with band energies (11 atoms, 54 k-points, bands at 3 k-points): 27 s on 16 vCPUs (AMD EPYC).", "Our DFT code, r²SCAN single point with band energies (11 atoms, 160 k-points, bands at 4 k-points): 14 s on 4 vCPUs (AMD EPYC).", "Our DFT code, r²SCAN DFPT Γ-point phonons, permittivity and Born charges with their ground state (11 atoms, 100 k-points, further k-points of its own for the field's response): 19 s on 16 vCPUs (AMD EPYC).", "pydefect, finite-size charge corrections, 16 runs: 2 to 3 s each on 4 vCPUs (AMD EPYC), summing to 38 s.", "Its runs, timed or not, include those on the perfect crystal, and any on an element, but not those behind its hull of competing phases."]}}